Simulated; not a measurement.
{"series": "on α-cristobalite SiO₂(101) with 4.9 single silanols per nm²: first TaL₅ binds at O–H and loses L as HL; and in this step H₂S replaces the grafted group's L with SH, releasing HL", "what_changes": "the ligand L", "about": "These values are gathered from the members' own records, and the series may have further members that aren't given here. A pair of members is compared in the methods that have both. The methods disagree on it if two put it in opposite orders, each by more than any stated margin, and it's otherwise too close to tell if one is within that margin. Signs are counted likewise. A percentage is null where the mean size is within the margin. Agreement between methods doesn't show that they're right.", "quantities": [{"quantity": "the largest rise on the whole way from the reactants to the products, any desorption included, in eV", "methods_and_checks": [{"for": ["Cl"], "about": "Plane-wave PAW DFT on slabs in VASP 6.6.1, with no zero-point terms. A learned potential proposed the structures, r²SCAN+rVV10 converged them, and any other method is a single point on those. This sort of step missed our check against measurements. Against 4 measured apparent activation energies, of silanes with silica's OH and of water with Al–CH₃, with zero-point terms added, r²SCAN+rVV10 was off by 0.27 eV on average (31% of their mean size), and too low in 2. On the same structures the error was 0.26 eV (30%) in HSE06-D3(BJ), 0.28 eV (33%) in rev-vdW-DF2, 0.48 eV (56%) in RPBE. Of 5 differences over 0.3 eV between those cases, r²SCAN+rVV10 had the right sign in 3, and was off by 0.45 eV (55%) on average. One reference was measured in supercritical CO₂, and one is our slope through two measured rates. No barrier of a metal precursor, or on a nitride, was checked. As a rough test of energies, one molecule's ligand exchanges in r²SCAN+rVV10 released this share of a whole cycle's measured heat, which includes the film's condensation: 72% for Al₂O₃. These checks, and any counts of repeated searches, are from calculations in our DFT code, another code. On our DFT code's structures for 81 cases, VASP's barriers and energies differed from that code's by a mean 0.016 eV in r²SCAN+rVV10 (1.4% of their mean size), by 0.009 eV or less in HSE06-D3(BJ) and RPBE (under 1%), and by 0.031 eV in rev-vdW-DF2 (3%). In the 38 quickest of 64 cases that were repeated whole, r²SCAN+rVV10's values differed by a median 0.013 eV (1%). But three of those searches ended with another path or site, and had values up to fourfold, or 1.5 eV, apart. RPBE has no dispersion term, so can put a state that dispersion binds, as it does a large adsorbed molecule, far too high. The methods' agreement is therefore also counted without it."}, {"for": ["NMe₂"], "about": "Plane-wave PAW DFT on slabs in VASP 6.6.1, with no zero-point terms. A learned potential proposed the structures, r²SCAN+rVV10 converged them, and any other method is a single point on those. This sort of step missed our check against measurements. Against 4 measured apparent activation energies, of silanes with silica's OH and of water with Al–CH₃, with zero-point terms added, r²SCAN+rVV10 was off by 0.27 eV on average (31% of their mean size), and too low in 2. On the same structures the error was 0.26 eV (30%) in HSE06-D3(BJ), 0.28 eV (33%) in rev-vdW-DF2, 0.48 eV (56%) in RPBE. Of 5 differences over 0.3 eV between those cases, r²SCAN+rVV10 had the right sign in 3, and was off by 0.45 eV (55%) on average. One reference was measured in supercritical CO₂, and one is our slope through two measured rates. No barrier of a metal precursor, or on a nitride, was checked. As a rough test of energies, one molecule's ligand exchanges in r²SCAN+rVV10 released this share of a whole cycle's measured heat, which includes the film's condensation: 72% for Al₂O₃. These checks, and any counts of repeated searches, are from calculations in our DFT code, another code. On our DFT code's structures for 81 cases, VASP's barriers and energies differed from that code's by a mean 0.016 eV in r²SCAN+rVV10 (1.4% of their mean size), by 0.009 eV or less in HSE06-D3(BJ) and RPBE (under 1%), and by 0.031 eV in rev-vdW-DF2 (3%). In the 38 quickest of 64 cases that were repeated whole, r²SCAN+rVV10's values differed by a median 0.013 eV (1%). But three of those searches ended with another path or site, and had values up to fourfold, or 1.5 eV, apart. RPBE has no dispersion term, so can put a state that dispersion binds, as it does a large adsorbed molecule, far too high. The methods' agreement is therefore also counted without it. A value “on a cluster” is a hybrid's on the slab, corrected to the named method on a cluster that is cut from it, and so isn't independent of that hybrid's."}], "members": [{"member": "Cl", "note": "Its own record lists a doubt.", "r²SCAN+rVV10": 1.38, "HSE06-D3(BJ)": 1.28, "rev-vdW-DF2": 1.29, "RPBE": 0.71}, {"member": "NMe₂", "note": "Its own record lists a doubt.", "r²SCAN+rVV10": 0.84, "HSE06-D3(BJ)": 0.71, "rev-vdW-DF2": 0.71, "RPBE": 0.14, "ωB97M-V on a cluster": 0.82}], "agreement": {"margin": 0.03, "all methods but RPBE and ωB97M-V on a cluster": {"on_each_member's_sign": {"agree": 2, "disagree": 0}, "on_each_pair's_order": {"agree": 1, "disagree": 0}}, "all methods": {"on_each_member's_sign": {"agree": 2, "disagree": 0}, "on_each_pair's_order": {"agree": 1, "disagree": 0}}, "HSE06-D3(BJ) against r²SCAN+rVV10": {"on_each_member's_sign": {"agree": 2, "disagree": 0}, "on_each_pair's_order": {"agree": 1, "disagree": 0}, "mean_difference": -0.115, "mean_absolute_difference_as_percent_of_the_mean_size": 10.4, "mean_absolute_difference_in_changes_between_members_as_percent_of_their_mean_size": 5.6}, "rev-vdW-DF2 against r²SCAN+rVV10": {"on_each_member's_sign": {"agree": 2, "disagree": 0}, "on_each_pair's_order": {"agree": 1, "disagree": 0}, "mean_difference": -0.11, "mean_absolute_difference_as_percent_of_the_mean_size": 9.9, "mean_absolute_difference_in_changes_between_members_as_percent_of_their_mean_size": 7.4}, "RPBE against r²SCAN+rVV10": {"on_each_member's_sign": {"agree": 2, "disagree": 0}, "on_each_pair's_order": {"agree": 1, "disagree": 0}, "mean_difference": -0.685, "mean_absolute_difference_as_percent_of_the_mean_size": 61.7, "mean_absolute_difference_in_changes_between_members_as_percent_of_their_mean_size": 5.6}}}, {"quantity": "the adsorption energy, in eV", "methods_and_checks": [{"for": ["Cl"], "about": "Plane-wave PAW DFT on slabs in VASP 6.6.1, with no zero-point terms. A learned potential proposed the structures, r²SCAN+rVV10 converged them, and any other method is a single point on those. This sort of step missed our check against measurements. Against 4 measured apparent activation energies, of silanes with silica's OH and of water with Al–CH₃, with zero-point terms added, r²SCAN+rVV10 was off by 0.27 eV on average (31% of their mean size), and too low in 2. On the same structures the error was 0.26 eV (30%) in HSE06-D3(BJ), 0.28 eV (33%) in rev-vdW-DF2, 0.48 eV (56%) in RPBE. Of 5 differences over 0.3 eV between those cases, r²SCAN+rVV10 had the right sign in 3, and was off by 0.45 eV (55%) on average. One reference was measured in supercritical CO₂, and one is our slope through two measured rates. No barrier of a metal precursor, or on a nitride, was checked. As a rough test of energies, one molecule's ligand exchanges in r²SCAN+rVV10 released this share of a whole cycle's measured heat, which includes the film's condensation: 72% for Al₂O₃. These checks, and any counts of repeated searches, are from calculations in our DFT code, another code. On our DFT code's structures for 81 cases, VASP's barriers and energies differed from that code's by a mean 0.016 eV in r²SCAN+rVV10 (1.4% of their mean size), by 0.009 eV or less in HSE06-D3(BJ) and RPBE (under 1%), and by 0.031 eV in rev-vdW-DF2 (3%). In the 38 quickest of 64 cases that were repeated whole, r²SCAN+rVV10's values differed by a median 0.013 eV (1%). But three of those searches ended with another path or site, and had values up to fourfold, or 1.5 eV, apart. RPBE has no dispersion term, so can put a state that dispersion binds, as it does a large adsorbed molecule, far too high. The methods' agreement is therefore also counted without it."}, {"for": ["NMe₂"], "about": "Plane-wave PAW DFT on slabs in VASP 6.6.1, with no zero-point terms. A learned potential proposed the structures, r²SCAN+rVV10 converged them, and any other method is a single point on those. This sort of step missed our check against measurements. Against 4 measured apparent activation energies, of silanes with silica's OH and of water with Al–CH₃, with zero-point terms added, r²SCAN+rVV10 was off by 0.27 eV on average (31% of their mean size), and too low in 2. On the same structures the error was 0.26 eV (30%) in HSE06-D3(BJ), 0.28 eV (33%) in rev-vdW-DF2, 0.48 eV (56%) in RPBE. Of 5 differences over 0.3 eV between those cases, r²SCAN+rVV10 had the right sign in 3, and was off by 0.45 eV (55%) on average. One reference was measured in supercritical CO₂, and one is our slope through two measured rates. No barrier of a metal precursor, or on a nitride, was checked. As a rough test of energies, one molecule's ligand exchanges in r²SCAN+rVV10 released this share of a whole cycle's measured heat, which includes the film's condensation: 72% for Al₂O₃. These checks, and any counts of repeated searches, are from calculations in our DFT code, another code. On our DFT code's structures for 81 cases, VASP's barriers and energies differed from that code's by a mean 0.016 eV in r²SCAN+rVV10 (1.4% of their mean size), by 0.009 eV or less in HSE06-D3(BJ) and RPBE (under 1%), and by 0.031 eV in rev-vdW-DF2 (3%). In the 38 quickest of 64 cases that were repeated whole, r²SCAN+rVV10's values differed by a median 0.013 eV (1%). But three of those searches ended with another path or site, and had values up to fourfold, or 1.5 eV, apart. RPBE has no dispersion term, so can put a state that dispersion binds, as it does a large adsorbed molecule, far too high. The methods' agreement is therefore also counted without it. A value “on a cluster” is a hybrid's on the slab, corrected to the named method on a cluster that is cut from it, and so isn't independent of that hybrid's."}], "members": [{"member": "Cl", "note": "Its own record lists a doubt. In its adsorbed state a bond of the surface's own has already changed.", "r²SCAN+rVV10": -0.68, "HSE06-D3(BJ)": -0.78, "rev-vdW-DF2": -0.66, "RPBE": -0.34}, {"member": "NMe₂", "note": "Its own record lists a doubt.", "r²SCAN+rVV10": -0.42, "HSE06-D3(BJ)": -0.47, "rev-vdW-DF2": -0.4, "RPBE": -0.01, "ωB97M-V on a cluster": -0.45}], "agreement": {"margin": 0.03, "all methods but RPBE and ωB97M-V on a cluster": {"on_each_member's_sign": {"agree": 2, "disagree": 0}, "on_each_pair's_order": {"agree": 1, "disagree": 0}}, "all methods": {"on_each_member's_sign": {"agree": 1, "disagree": 0, "too_close_to_tell": 1}, "on_each_pair's_order": {"agree": 1, "disagree": 0}}, "HSE06-D3(BJ) against r²SCAN+rVV10": {"on_each_member's_sign": {"agree": 2, "disagree": 0}, "on_each_pair's_order": {"agree": 1, "disagree": 0}, "mean_difference": -0.075, "mean_absolute_difference_as_percent_of_the_mean_size": 13.6, "mean_absolute_difference_in_changes_between_members_as_percent_of_their_mean_size": 19.2}, "rev-vdW-DF2 against r²SCAN+rVV10": {"on_each_member's_sign": {"agree": 2, "disagree": 0}, "on_each_pair's_order": {"agree": 1, "disagree": 0}, "mean_difference": 0.02, "mean_absolute_difference_as_percent_of_the_mean_size": 3.6, "mean_absolute_difference_in_changes_between_members_as_percent_of_their_mean_size": 0.0}, "RPBE against r²SCAN+rVV10": {"on_each_member's_sign": {"agree": 1, "disagree": 0, "too_close_to_tell": 1}, "on_each_pair's_order": {"agree": 1, "disagree": 0}, "mean_difference": 0.375, "mean_absolute_difference_as_percent_of_the_mean_size": 68.2, "mean_absolute_difference_in_changes_between_members_as_percent_of_their_mean_size": 26.9}}}, {"quantity": "the reaction energy, in eV", "methods_and_checks": [{"for": ["Cl"], "about": "Plane-wave PAW DFT on slabs in VASP 6.6.1, with no zero-point terms. A learned potential proposed the structures, r²SCAN+rVV10 converged them, and any other method is a single point on those. This sort of step missed our check against measurements. Against 4 measured apparent activation energies, of silanes with silica's OH and of water with Al–CH₃, with zero-point terms added, r²SCAN+rVV10 was off by 0.27 eV on average (31% of their mean size), and too low in 2. On the same structures the error was 0.26 eV (30%) in HSE06-D3(BJ), 0.28 eV (33%) in rev-vdW-DF2, 0.48 eV (56%) in RPBE. Of 5 differences over 0.3 eV between those cases, r²SCAN+rVV10 had the right sign in 3, and was off by 0.45 eV (55%) on average. One reference was measured in supercritical CO₂, and one is our slope through two measured rates. No barrier of a metal precursor, or on a nitride, was checked. As a rough test of energies, one molecule's ligand exchanges in r²SCAN+rVV10 released this share of a whole cycle's measured heat, which includes the film's condensation: 72% for Al₂O₃. These checks, and any counts of repeated searches, are from calculations in our DFT code, another code. On our DFT code's structures for 81 cases, VASP's barriers and energies differed from that code's by a mean 0.016 eV in r²SCAN+rVV10 (1.4% of their mean size), by 0.009 eV or less in HSE06-D3(BJ) and RPBE (under 1%), and by 0.031 eV in rev-vdW-DF2 (3%). In the 38 quickest of 64 cases that were repeated whole, r²SCAN+rVV10's values differed by a median 0.013 eV (1%). But three of those searches ended with another path or site, and had values up to fourfold, or 1.5 eV, apart. RPBE has no dispersion term, so can put a state that dispersion binds, as it does a large adsorbed molecule, far too high. The methods' agreement is therefore also counted without it."}, {"for": ["NMe₂"], "about": "Plane-wave PAW DFT on slabs in VASP 6.6.1, with no zero-point terms. A learned potential proposed the structures, r²SCAN+rVV10 converged them, and any other method is a single point on those. This sort of step missed our check against measurements. Against 4 measured apparent activation energies, of silanes with silica's OH and of water with Al–CH₃, with zero-point terms added, r²SCAN+rVV10 was off by 0.27 eV on average (31% of their mean size), and too low in 2. On the same structures the error was 0.26 eV (30%) in HSE06-D3(BJ), 0.28 eV (33%) in rev-vdW-DF2, 0.48 eV (56%) in RPBE. Of 5 differences over 0.3 eV between those cases, r²SCAN+rVV10 had the right sign in 3, and was off by 0.45 eV (55%) on average. One reference was measured in supercritical CO₂, and one is our slope through two measured rates. No barrier of a metal precursor, or on a nitride, was checked. As a rough test of energies, one molecule's ligand exchanges in r²SCAN+rVV10 released this share of a whole cycle's measured heat, which includes the film's condensation: 72% for Al₂O₃. These checks, and any counts of repeated searches, are from calculations in our DFT code, another code. On our DFT code's structures for 81 cases, VASP's barriers and energies differed from that code's by a mean 0.016 eV in r²SCAN+rVV10 (1.4% of their mean size), by 0.009 eV or less in HSE06-D3(BJ) and RPBE (under 1%), and by 0.031 eV in rev-vdW-DF2 (3%). In the 38 quickest of 64 cases that were repeated whole, r²SCAN+rVV10's values differed by a median 0.013 eV (1%). But three of those searches ended with another path or site, and had values up to fourfold, or 1.5 eV, apart. RPBE has no dispersion term, so can put a state that dispersion binds, as it does a large adsorbed molecule, far too high. The methods' agreement is therefore also counted without it. A value “on a cluster” is a hybrid's on the slab, corrected to the named method on a cluster that is cut from it, and so isn't independent of that hybrid's."}], "members": [{"member": "Cl", "note": "Its own record lists a doubt. In RPBE another of its products lies lower.", "r²SCAN+rVV10": 0.31, "HSE06-D3(BJ)": 0.25, "rev-vdW-DF2": 0.28, "RPBE": 0.32}, {"member": "NMe₂", "note": "Its own record lists a doubt.", "r²SCAN+rVV10": -0.52, "HSE06-D3(BJ)": -0.62, "rev-vdW-DF2": -0.47, "RPBE": -0.97}], "agreement": {"margin": 0.03, "all methods but RPBE": {"on_each_member's_sign": {"agree": 2, "disagree": 0}, "on_each_pair's_order": {"agree": 1, "disagree": 0}}, "all methods": {"on_each_member's_sign": {"agree": 2, "disagree": 0}, "on_each_pair's_order": {"agree": 1, "disagree": 0}}, "HSE06-D3(BJ) against r²SCAN+rVV10": {"on_each_member's_sign": {"agree": 2, "disagree": 0}, "on_each_pair's_order": {"agree": 1, "disagree": 0}, "mean_difference": -0.08, "mean_absolute_difference_as_percent_of_the_mean_size": 19.3, "mean_absolute_difference_in_changes_between_members_as_percent_of_their_mean_size": 4.8}, "rev-vdW-DF2 against r²SCAN+rVV10": {"on_each_member's_sign": {"agree": 2, "disagree": 0}, "on_each_pair's_order": {"agree": 1, "disagree": 0}, "mean_difference": 0.01, "mean_absolute_difference_as_percent_of_the_mean_size": 9.6, "mean_absolute_difference_in_changes_between_members_as_percent_of_their_mean_size": 9.6}, "RPBE against r²SCAN+rVV10": {"on_each_member's_sign": {"agree": 2, "disagree": 0}, "on_each_pair's_order": {"agree": 1, "disagree": 0}, "mean_difference": -0.22, "mean_absolute_difference_as_percent_of_the_mean_size": 55.4, "mean_absolute_difference_in_changes_between_members_as_percent_of_their_mean_size": 55.4}}}]}